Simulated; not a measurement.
{"formula": "MnRhAs2", "space_group": "Pmc2_1", "property": "magnetic ground state among collinear orders", "method": {"name": "r²SCAN", "program": "dft", "known_error": "On metals of V to Ni other than oxides and halides in our tests, it told rightly whether a magnet has a net moment or is an antiferromagnet in 82 of 96, made strong magnets' net moments 14% too large on average, and gave moments to 13 of 22 that have no magnetic order. Its competing phases and elements may have used any of our builds. Put on one zero, their energies agreed within 0.13 meV per atom in nine of ten, but about one magnetic run in fifty ended in another state."}, "notes": ["The moments are spins alone, and a site's is that within a sphere whose radius is about 0.4 of its atom's shortest bond.", "A label such as As1 counts that element's sites, in the structure's order.", "Plain r²SCAN's moments in the antiferromagnetic metals that we tested were about right where the measured ones are large, but 1 to 2 μB too high where those are about 2 μB or less. Plain r²SCAN also gives moments, small or large, to many metals that have no magnetic order."], "caution": "Some of these results are doubtful; see the notes after them.", "structure": {"cell": {"a": 3.623, "b": 6.198, "c": 5.664}, "sites": [["Mn", "2a", 0, 0.0422, 0], ["Rh", "2b", 0.5, 0.4526, 0.0107], ["As", "2a", 0, 0.3363, 0.2992], ["As", "2b", 0.5, 0.1674, 0.7104]], "relaxed_in": "r²SCAN", "starting_structure": "a calculated one from the Open Quantum Materials Database"}, "values": {"magnetic_order": "antiferromagnetic", "kind_of_order_is_decided_in_this_method": true, "net_moment_μB_per_formula_unit": 0.0, "site_moments_μB": {"Mn": [3.35, -3.35], "Rh": [0.06, -0.06], "As1": [0.06, -0.06], "As2": [0.11, -0.11]}, "list_of_orders": [{"order": "the ground state's order (spins opposed in none of the Mn–Mn pairs at 2.91 Å, none at 3.64 Å and all at 6.18 Å)", "energy_meV_per_magnetic_atom": -16.4}, {"order": "parallel spins", "energy_meV_per_magnetic_atom": 0}, {"order": "spins opposed in half of the Mn–Mn pairs at 2.91 Å, none at 3.64 Å and all at 6.18 Å", "energy_meV_per_magnetic_atom": 12.5}, {"order": "spins opposed in all of the Mn–Mn pairs at 2.91 Å, all at 3.64 Å and none at 6.18 Å", "energy_meV_per_magnetic_atom": 17.1}]}, "ground_state": {"method": "r²SCAN", "program": "dft", "energy_above_hull_meV_per_atom": 74}, "notes_on_the_results": {"notes": ["By their coarse meshes of k-points, the list's energies can be several meV off.", "Spins are parallel out to 5.66 Å, and opposed in all of the Mn–Mn pairs at 6.20 Å and in all at 6.34 Å. The spins form alternating (010) layers, 6.2 Å apart.", "This is the lowest state found from 12 collinear starts. The list's distances and energies, per Mn, are from rougher runs with fewer k-points, on the structure relaxed from parallel spins. With the two compared states relaxed and with the full k-points, this state lies 18.0 meV per Mn below parallel spins. The list leaves out further states, from +25 up."]}}